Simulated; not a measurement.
{"material": "P4₁32 Mo₃Al₂C(100) on C2/m TaAs₂(20-1)", "family": "joints between two conductors", "design": {"substrate": "TaAs2", "film": "Mo3Al2C", "fit": 1}, "method": "One abrupt interface between two stoichiometric slabs in vacuum, at 0 K, with the film strained to the substrate. Indices are on the axes of each space group's standard setting. Each crystal was relaxed beforehand in r²SCAN+rVV10 in VASP. The learned potential PET-MAD ranked its faces and endings, and with D3 chose the arrangement, and but for magnetic metals and some other magnets set the film's thinning and inner displacements and each slab's far face, which DFT holds as they are. r²SCAN+rVV10 in our DFT code (PAW, 480 eV, dipole correction) relaxed up to 6 Å on each side of the interface, and the same atoms of each slab alone, for up to three pairs of endings. The values are those of the pair with the highest work of separation less the cost of its two cuts, which is the potential's less what the bare slabs gain in DFT. That pair's bare film is then compared, by its shape, with a table, made once beforehand, of the substrates that this library's calculations relaxed for the same cut of its face. Here the most like of them lies clearly above the lowest in a cell that tiles this one, of those with no more paired anions. So the film is also started from that lowest slab, strained to fit, and relaxed and run in the same way as the search's. It ends 0.28 J/m² lower, so the work of separation, the film's bare levels and the contact potential are that film's.", "check_against_measurements": {"summary": "The works were compared with published values for 30 pairs. The 6 pairs of solid elements, whose values rest on estimated surface energies, were 0.27 J/m² off (root mean square), but the 24 of a metal on a carbide, nitride or boride, mostly measured as liquid drops and then raised by 28% (the median by which the solid metals' calculated surface energies exceed their liquids' measured surface tensions), were 1.3 J/m² too high on average, and their differences hardly beat predicting none (1.15 against 1.26 J/m²). The work functions of 41 faces, nearly all of elements, were 0.31 eV off, and 0.11 eV too low on average. Works between other compounds, and the distance, are unchecked. About a fifth of the library was added after this comparison: most of its magnets, ordered alloys and semimetals, every crystal of over 24 atoms, and those with Pr, Nd or a noble gas.", "properties": {"work of separation": {"bar": "missed, with an error in a change of 1.18 J/m², against a bar of 0.45 and 1.44 for predicting no change", "least_change_taken_as_resolved": "1.45 J/m²"}, "contact potential": {"bar": "missed, with an error in a change of 0.41 eV, against a bar of 0.30 and 0.82 for predicting no change", "least_change_taken_as_resolved": "0.45 eV"}}}, "warnings": ["Nothing tests how far the two crystals would react in time, or whether this interface could be grown. Other faces, endings or oxygen contents can give very different values."], "caution": "Some of these results are doubtful; see the notes after them.", "substrate": {"formula": "TaAs2", "space_group": "C2/m", "lattice_lengths_A": [9.348, 3.406, 7.78], "face": "(20-1)", "cells_in_the_ending": 1, "outer_planes_before_relaxing": "As₂, Ta at 0.8 Å, Ta at 1.9 Å, As₂ at 2.6 Å", "on_the_relaxed_bare_face": "each element's outermost atom lies at a depth of 0.0 Å for As and 0.9 Å for Ta", "bare_work_function_eV": 5.16}, "film": {"formula": "Mo3Al2C", "space_group": "P4_132", "lattice_lengths_A": [6.846, 6.846, 6.846], "face": "(100)", "cells_in_the_ending": 1, "outer_planes_before_relaxing": "MoC, MoAl at 0.5 Å, MoAl at 1.3 Å, MoC at 1.7 Å", "on_the_relaxed_bare_face": "each element's outermost atom lies at a depth of 0.0 Å for Al, 0.6 Å for Mo and 1.1 Å for C", "note": "The lattice lengths are the unstrained crystal's, and the bare levels the strained film's.", "bare_work_function_eV": 4.32}, "fit": "2 cells of Mo₃Al₂C(100) on 4 of TaAs₂(20-1), with [010] along [010], in 92.7 Å² and 156 atoms; the film is strained by −0.5% and −0.7% in the plane and +0.8% along its normal", "values": {"work_of_separation_J_per_m2": 2.63, "shortest_distance_across_A": 2.05, "contact_potential_eV": -0.84}, "standard_errors": {}, "definitions": {"work_of_separation_J_per_m2": "The energy to part the interface into two relaxed slabs, with the film still strained.", "shortest_distance_across_A": "The shortest distance between an atom of the substrate and one of the film.", "contact_potential_eV": "The film's work function less the substrate's, on the bare faces that join."}, "search": ["the learned potential PET-MAD, with D3's dispersion, relaxed 48 placings of 3 pairs of endings, and has a work of separation of 3.08 J/m² for this one, against its own bare slabs", "TaAs₂ ends, before relaxing and in one cell of its face, in As₂, Ta at 0.8 Å, Ta at 1.9 Å, As₂ at 2.6 Å", "Mo₃Al₂C ends, before relaxing and in one cell of its face, in MoC, MoAl at 0.5 Å, MoAl at 1.3 Å, MoC at 1.7 Å", "Mo₃Al₂C is chiral, and the search may have laid it in either hand"], "other_endings": ["with Mo₃Al₂C ending in MoAl, MoC at 0.5 Å, MoAl at 1.0 Å, MoAl at 1.8 Å, the search's own cells rank 0.15 J/m² behind in the same DFT, and that pair was taken no further", "with Mo₃Al₂C ending in MoAl, MoAl at 0.9 Å, MoC at 1.3 Å, MoAl at 1.8 Å, the search's own cells rank 0.33 J/m² behind in the same DFT, and that pair was taken no further"], "bonding": "shortest distance across 2.05 Å (C–As, the film's atom first); contacts within 1.17 times their covalent radii and 0.7 Å of both atoms' shortest: C–As 1.1 per nm² at 2.05 Å, C–Ta 3.2 per nm² at 2.15–2.54 Å, Al–As 3.2 per nm² at 2.41–2.73 Å, Mo–As 11.9 per nm² at 2.45–2.82 Å, Mo–Ta 1.1 per nm² at 2.93 Å, Al–Ta 1.1 per nm² at 3.31 Å", "structure": {"cell_A": [[-6.812, 0.0, 0.0], [0.0, -13.603, 0.0], [0.0, 0.0, 38.4]], "symbols": "As As Ta Ta As As As As Ta Ta As As As As Ta Ta As As As As Ta Ta As As As As Ta Ta As As As As Ta Ta As As As As Ta Ta As As As As Ta Ta As As As As Ta Ta As As As As Ta Ta As As As As Ta Ta As As As As Ta Ta As As Al Mo Mo Al Mo C Al Mo Mo Al Mo C Al Mo Mo Al Mo C Al Mo Mo Al Mo C Al Mo Mo Al Mo C Al Mo Mo Al Mo C Al Mo Mo Al Mo C Al Mo Mo Al Mo C Al Mo Mo Al Mo C Al Mo Mo Al Mo C Al Mo Mo Al Mo C Al Mo Mo Al Mo C Al Mo Mo Al Mo C Al Mo Mo Al Mo C", "substrate_atoms": 72, "positions_from_the_learned_potential_A": [[-5.11, -0.66, 6.75], [-5.11, -4.42, 6.95], [-3.41, -2.54, 7.64], [-5.11, -6.53, 8.67], [-3.41, -4.59, 9.27], [-5.11, -1.69, 9.53], [-5.11, -6.8, 11.39], [-3.41, -3.91, 11.61], [-5.11, -1.96, 12.21], [-3.41, -5.96, 13.32], [-5.11, -4.01, 13.92], [-3.4, -1.11, 14.17], [-3.39, -6.22, 16.03], [-5.13, -3.34, 16.25], [-3.43, -1.45, 16.88], [-5.25, -5.38, 17.95], [-3.4, -3.66, 18.68], [-5.16, -0.56, 18.73], [-1.7, -0.66, 6.75], [-1.7, -4.42, 6.95], [-0.0, -2.54, 7.64], [-1.7, -6.53, 8.67], [-0.0, -4.59, 9.27], [-1.7, -1.69, 9.53], [-1.7, -6.8, 11.39], [-0.0, -3.91, 11.61], [-1.7, -1.96, 12.21], [-0.0, -5.96, 13.32], [-1.7, -4.01, 13.92], [-0.0, -1.12, 14.12], [-0.0, -6.27, 16.01], [-1.69, -3.36, 16.29], [-0.03, -1.33, 16.81], [-1.46, -5.39, 18.08], [-6.72, -3.28, 18.54], [-1.78, -0.53, 18.73], [-3.41, -7.47, 6.75], [-3.4, -11.23, 6.95], [-1.71, -9.34, 7.64], [-3.41, -13.33, 8.67], [-1.71, -11.39, 9.27], [-3.41, -8.49, 9.53], [-3.41, -13.6, 11.39], [-1.7, -10.71, 11.61], [-3.41, -8.76, 12.21], [-1.7, -12.76, 13.32], [-3.41, -10.81, 13.92], [-1.7, -7.91, 14.15], [-1.75, -13.05, 16.02], [-3.4, -10.14, 16.2], [-1.71, -8.17, 16.84], [-3.47, -12.22, 17.88], [-1.89, -10.2, 18.51], [-3.34, -7.07, 18.72], [-6.81, -7.47, 6.75], [-6.81, -11.23, 6.95], [-5.11, -9.34, 7.64], [-0.0, -13.33, 8.67], [-5.11, -11.39, 9.27], [-6.81, -8.49, 9.53], [-0.0, -13.6, 11.39], [-5.11, -10.71, 11.61], [-6.81, -8.76, 12.21], [-5.11, -12.76, 13.32], [-0.0, -10.81, 13.92], [-5.1, -7.91, 14.15], [-5.11, -13.06, 16.01], [-0.0, -10.14, 16.26], [-5.04, -8.19, 16.84], [-0.04, -12.17, 18.13], [-5.03, -10.21, 18.55], [-6.7, -7.65, 18.8], [-4.49, -3.54, 31.65], [-2.09, -2.55, 31.31], [-2.46, -5.95, 30.81], [-0.01, -7.49, 30.96], [-4.18, -8.11, 30.17], [-1.31, -4.33, 30.52], [-5.17, -5.54, 30.14], [-6.56, -3.14, 29.82], [-2.96, -3.68, 29.15], [-1.7, -7.97, 29.06], [-0.84, -5.39, 28.67], [-4.76, -2.59, 28.69], [-3.48, -6.29, 28.28], [-5.96, -7.68, 28.11], [-5.29, -4.21, 27.48], [-0.97, -2.91, 27.34], [-3.58, -2.0, 26.95], [-6.46, -5.93, 26.98], [-2.66, -4.63, 26.54], [-1.33, -7.11, 26.4], [-4.77, -6.46, 25.77], [-6.07, -2.13, 25.65], [-0.18, -4.75, 25.22], [-3.11, -7.6, 25.23], [-4.39, -3.85, 24.82], [-1.88, -2.56, 24.69], [-2.54, -5.9, 24.05], [-0.04, -7.23, 23.9], [-4.23, -8.14, 23.46], [-1.36, -4.2, 23.45], [-5.11, -5.56, 23.07], [-6.41, -3.06, 22.94], [-3.21, -3.69, 22.37], [-1.71, -8.01, 22.13], [-0.79, -5.44, 21.81], [-4.92, -2.46, 21.62], [-3.39, -6.21, 21.24], [-5.96, -7.45, 21.26], [-5.33, -4.31, 20.6], [-1.35, -3.29, 20.48], [-3.49, -1.75, 20.29], [-6.68, -5.84, 19.77], [-4.49, -10.35, 31.65], [-2.09, -9.35, 31.31], [-2.46, -12.76, 30.81], [-0.01, -0.69, 30.96], [-4.18, -1.31, 30.17], [-1.31, -11.14, 30.52], [-5.17, -12.35, 30.14], [-6.56, -9.94, 29.82], [-2.96, -10.49, 29.15], [-1.7, -1.17, 29.06], [-0.84, -12.2, 28.67], [-4.76, -9.39, 28.69], [-3.48, -13.09, 28.28], [-5.96, -0.88, 28.11], [-5.29, -11.02, 27.48], [-0.97, -9.72, 27.34], [-3.58, -8.8, 26.95], [-6.46, -12.73, 26.98], [-2.66, -11.43, 26.54], [-1.33, -0.31, 26.4], [-4.77, -13.26, 25.77], [-6.07, -8.93, 25.65], [-0.19, -11.55, 25.28], [-3.1, -0.9, 25.23], [-4.38, -10.63, 24.87], [-1.86, -9.22, 24.73], [-2.57, -12.78, 24.13], [-0.02, -0.47, 23.94], [-4.23, -1.36, 23.42], [-1.41, -10.95, 23.69], [-5.07, -12.36, 23.16], [-6.41, -9.85, 23.03], [-3.09, -10.5, 22.48], [-1.68, -1.22, 22.14], [-0.77, -12.23, 22.18], [-4.89, -9.33, 21.72], [-3.29, -12.89, 21.28], [-5.84, -0.5, 21.28], [-5.32, -11.21, 20.76], [-0.99, -10.09, 20.71], [-3.5, -8.94, 20.36], [-0.16, -12.38, 20.25]], "relaxed_positions_A": [[-5.11, -0.66, 6.75], [-5.11, -4.42, 6.95], [-3.41, -2.54, 7.64], [-5.11, -6.53, 8.67], [-3.41, -4.59, 9.27], [-5.11, -1.69, 9.53], [-5.11, -6.8, 11.39], [-3.41, -3.91, 11.61], [-5.11, -1.96, 12.21], [-3.41, -5.96, 13.32], [-5.11, -4.01, 13.92], [-3.41, -1.1, 14.16], [-3.37, -6.18, 16.03], [-5.11, -3.36, 16.27], [-3.43, -1.42, 16.87], [-5.2, -5.38, 17.98], [-3.41, -3.71, 18.81], [-5.13, -0.6, 18.73], [-1.7, -0.66, 6.75], [-1.7, -4.42, 6.95], [-0.0, -2.54, 7.64], [-1.7, -6.53, 8.67], [-0.0, -4.59, 9.27], [-1.7, -1.69, 9.53], [-1.7, -6.8, 11.39], [0.0, -3.91, 11.61], [-1.7, -1.96, 12.21], [0.0, -5.96, 13.32], [-1.7, -4.01, 13.92], [-0.01, -1.12, 14.12], [0.02, -6.25, 16.03], [-1.72, -3.37, 16.29], [-0.03, -1.37, 16.81], [-1.55, -5.39, 18.04], [-6.76, -3.35, 18.56], [-1.83, -0.56, 18.76], [-3.41, -7.47, 6.75], [-3.4, -11.23, 6.95], [-1.71, -9.34, 7.64], [-3.41, -13.33, 8.67], [-1.71, -11.39, 9.27], [-3.41, -8.49, 9.53], [-3.41, -13.6, 11.39], [-1.7, -10.71, 11.61], [-3.41, -8.76, 12.21], [-1.7, -12.76, 13.32], [-3.41, -10.81, 13.92], [-1.7, -7.91, 14.13], [-1.75, -13.05, 16.05], [-3.4, -10.13, 16.22], [-1.69, -8.17, 16.83], [-3.48, -12.2, 17.9], [-1.87, -10.19, 18.58], [-3.32, -7.19, 18.7], [-6.81, -7.47, 6.75], [-6.81, -11.23, 6.95], [-5.11, -9.34, 7.64], [-0.0, -13.33, 8.67], [-5.11, -11.39, 9.27], [-6.81, -8.49, 9.53], [0.0, -13.6, 11.39], [-5.11, -10.71, 11.61], [-6.81, -8.76, 12.21], [-5.11, -12.76, 13.32], [0.0, -10.81, 13.92], [-5.11, -7.9, 14.14], [-5.14, -13.04, 16.03], [-0.0, -10.16, 16.31], [-5.06, -8.16, 16.84], [-0.05, -12.25, 18.16], [-5.06, -10.23, 18.56], [-6.71, -7.61, 18.84], [-4.54, -3.52, 31.76], [-2.15, -2.53, 31.41], [-2.51, -5.93, 30.92], [-0.07, -7.47, 31.07], [-4.24, -8.09, 30.28], [-1.37, -4.31, 30.63], [-5.22, -5.52, 30.24], [-6.62, -3.11, 29.92], [-3.01, -3.66, 29.26], [-1.76, -7.95, 29.17], [-0.89, -5.37, 28.78], [-4.81, -2.57, 28.8], [-3.54, -6.27, 28.38], [-6.02, -7.66, 28.22], [-5.34, -4.19, 27.59], [-1.02, -2.89, 27.45], [-3.63, -1.98, 27.06], [-6.51, -5.91, 27.08], [-2.72, -4.61, 26.64], [-1.38, -7.09, 26.5], [-4.83, -6.44, 25.88], [-6.12, -2.11, 25.75], [-0.23, -4.75, 25.28], [-3.16, -7.6, 25.32], [-4.45, -3.84, 24.92], [-1.93, -2.55, 24.76], [-2.57, -5.88, 24.14], [-0.07, -7.24, 23.99], [-4.26, -8.13, 23.55], [-1.4, -4.18, 23.51], [-5.14, -5.57, 23.17], [-6.41, -3.05, 23.03], [-3.28, -3.71, 22.47], [-1.8, -7.95, 22.28], [-0.81, -5.42, 21.9], [-4.91, -2.46, 21.75], [-3.45, -6.21, 21.25], [-5.99, -7.46, 21.34], [-5.36, -4.33, 20.7], [-1.28, -3.19, 20.61], [-3.51, -1.8, 20.37], [-6.68, -5.85, 19.88], [-4.54, -10.32, 31.76], [-2.15, -9.33, 31.41], [-2.51, -12.73, 30.92], [-0.07, -0.67, 31.07], [-4.24, -1.29, 30.28], [-1.37, -11.11, 30.63], [-5.22, -12.32, 30.24], [-6.62, -9.92, 29.92], [-3.01, -10.46, 29.26], [-1.76, -1.15, 29.17], [-0.89, -12.17, 28.78], [-4.81, -9.37, 28.8], [-3.54, -13.07, 28.38], [-6.02, -0.85, 28.22], [-5.34, -10.99, 27.59], [-1.02, -9.69, 27.45], [-3.63, -8.78, 27.06], [-6.51, -12.71, 27.08], [-2.72, -11.41, 26.64], [-1.38, -0.29, 26.5], [-4.83, -13.24, 25.88], [-6.12, -8.91, 25.75], [-0.23, -11.54, 25.34], [-3.12, -0.84, 25.32], [-4.44, -10.63, 24.97], [-1.92, -9.26, 24.81], [-2.59, -12.69, 24.21], [-0.05, -0.44, 24.01], [-4.24, -1.34, 23.56], [-1.44, -10.9, 23.67], [-5.07, -12.39, 23.21], [-6.37, -9.9, 23.17], [-3.23, -10.49, 22.54], [-1.75, -1.15, 22.24], [-0.75, -12.18, 22.19], [-4.97, -9.32, 21.81], [-3.3, -12.8, 21.15], [-5.85, -0.55, 21.39], [-5.38, -11.2, 20.78], [-0.99, -9.86, 20.8], [-3.55, -8.93, 20.47], [-0.03, -12.61, 20.28]], "largest_force_eV_per_A": 0.017}, "notes_on_the_results": {"warnings": ["TaAs₂ has few states at its Fermi level, which its faces, strain or doping can therefore move, and it's calculated without spin–orbit coupling.", "Alone, the slab of Mo₃Al₂C has rearranged, moving an atom of Mo by 2.7 Å. Its bare levels are that slab's, and the work is measured against it.", "The joined cell is the search's own, and wasn't started again from the lower bare film, so it may not be the lowest. A lower one would have a higher work, and could have another line-up and dipole.", "The comparison with measurements had each search's own bare slabs and joined cell, so it doesn't test a work that is found this way."]}, "run_times": ["structure search with the learned potential PET-MAD and D3 (156 atoms): 468 s on 16 vCPUs (AMD EPYC).", "r²SCAN+rVV10 relaxation of a slab in our DFT code, 7 runs (72 to 156 atoms): 148 to 1,317 s each on 16 vCPUs (AMD EPYC).", "r²SCAN+rVV10 single point of a slab in our DFT code, 3 runs (156 atoms): 434 to 475 s each on 60 vCPUs (AMD EPYC, Intel Xeon).", "r²SCAN+rVV10 single point of a slab in our DFT code, 4 runs (72 to 84 atoms): 167 to 201 s each on 16 vCPUs (AMD EPYC).", "r²SCAN+rVV10 relaxation of the film that starts from the table's slab in our DFT code (84 atoms): 223 s on 16 vCPUs (Intel Xeon).", "r²SCAN+rVV10 single point of the film that starts from the table's slab in our DFT code (84 atoms): 218 s on 16 vCPUs (Intel Xeon)."]}